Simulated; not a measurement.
{"formula": "Tc2N", "space_group": "P6_3/mmc", "property": "orbital make-up of the electronic states", "method": {"name": "r²SCAN, with Löwdin's projections of the states", "program": "our DFT code", "known_error": "In our tests on 61 crystals, our DFT code and VASP agreed within 0.05 eV on a centre and 1 point on a share nine times in ten, but another choice of orbitals often changes a share by 10 to 60% of itself, and typically moves a centre by 0.1 eV, or by 0.3 for an early metal's d and 0.7 for a metal's p."}, "notes": ["Our DFT code projects the states on free atoms' orbitals, made orthogonal by Löwdin's method, and our own script averages over energy, so counts and shares are approximate.", "A shell's centre is the mean energy of the middle 80% of its filled states, over all its element's atoms, and its marks are the means around their 10% and 90% points. Its count includes its share of the bonds, so a formally empty shell has one too.", "What a shell has below the lowest energy that is counted, as in the 2s bands of N, O and F, is left out, so its count can be short.", "Energies are from the Fermi level, and states are counted down to −12 eV. A shell may have gaps between its marks, so its centre is a mean and needn't be a level. Weight in a distant band can pull a mark far out, and the centre too.", "Densities of states are of both spins, and are converged to about 5%, except beside narrow peaks and in dips. Those at the Fermi level are averaged over about 0.1 eV, so beside a steep edge they take in its tail.", "The rest of the states lies in shells that aren't named, such as most elements' outer s, or in no orbital, as between the atoms. Most metals' empty p shells aren't projected on, so their neighbours' counts and shares take in part of that weight."], "values": {"filled_shells": {"Tc 4d": {"electrons_per_atom": 5.7, "centre_eV": -3.75, "lower_mark_eV": -7.2, "upper_mark_eV": -1.2}, "N 2p": {"electrons_per_atom": 4.0, "centre_eV": -6.46, "lower_mark_eV": -8.4, "upper_mark_eV": -2.6}}, "states_at_the_fermi_level_per_eV_per_atom": 0.46, "mean_states_per_eV_per_atom_in_ranges_from_the_fermi_level": {"−1.5 to 0 eV": 0.36, "−0.3 to 0 eV": 0.43, "0 to 0.3 eV": 0.53, "0 to 1.5 eV": 0.87}, "shares_at_the_fermi_level_percent": {"Tc 4d": 85, "N 2p": 12, "the rest": 3}, "states_at_the_fermi_level_per_eV_per_atom_of_its_element": {"Tc 4d": 0.59, "N 2p": 0.17}}, "structure": {"cell": {"a": 2.82, "c": 9.696}, "sites": [["Tc", "4f", "1/3", "2/3", 0.6075], ["N", "2c", "1/3", "2/3", 0.25]], "relaxed_in": "r²SCAN", "starting_structure": "a calculated one from the Materials Project"}, "ground_state": {"method": "r²SCAN", "program": "our DFT code", "energy_above_hull_meV_per_atom": 0, "magnetic_order": "none"}, "notes_on_the_results": {"notes": ["Within 1.5 eV of the Fermi level the density of states, per eV and atom and averaged over about 0.1 eV, is highest (1.24) at +1.30 eV. Within 1.5 eV of the Fermi level it is lowest (0.29) at −0.60 eV."]}, "run_times": {"this_property": ["Our DFT code, r²SCAN single point with density of states (6 atoms, 784 k-points, 5,103-point k-mesh for the density of states): 33 s on 4 vCPUs (Intel Xeon)."]}}